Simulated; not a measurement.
{"formula": "La3SnO6", "space_group": "Cmc2_1", "property": "band gap", "method": {"name": "HSE06, without phonons or spin–orbit coupling, but for the values that name the coupling", "program": "dft", "known_error": "In our tests HSE06 closed several narrow gaps, of up to 0.3 eV, and an optical one of 0.75 eV. A zero can also be false where the real crystal has a lower symmetry."}, "notes": ["The calculation keeps the crystal's symmetry, so it could miss a gap that needs orbitals or charges to order, or atoms to pair."], "caution": "The crystal's structure or ground state is in some doubt; see the notes after the results.", "values": {"band_gap_eV": 0.0, "band_gap_with_spin_orbit_eV": 0.0}, "structure": {"cell": {"a": 9.49, "b": 11.815, "c": 5.884}, "sites": [["La", "4a", 0, 0.1029, 0], ["La", "8b", 0.1983, 0.3914, 0.0483], ["Sn", "4a", 0, 0.335, 0.5611], ["O", "4a", 0, 0.273, 0.2232], ["O", "4a", 0, 0.4793, 0.7962], ["O", "8b", 0.1515, 0.2461, 0.7365], ["O", "8b", 0.1596, 0.0117, 0.2748]], "relaxed_in": "r²SCAN", "starting_structure": "a calculated one from the Alexandria database"}, "ground_state": {"method": "r²SCAN", "program": "dft", "energy_above_hull_meV_per_atom": 118, "band_gap_eV": 0.0, "band_gap_with_spin_orbit_eV": 0.0, "magnetic_order": "none"}, "notes_on_the_results": {"notes": ["The bands touch, cross or nearly do, so any gap is under 0.05 eV.", "The band edges aren't followed once the gap has closed, so how far the bands overlap or have crossed is unknown.", "When HSE06 is made self-consistent with spin–orbit coupling, any gap is still under 0.05 eV.", "The remaining notes are on the crystal's structure and ground state.", "The ground state's bands, in r²SCAN, touch or overlap only slightly, and that functional can close a real gap."]}, "run_times": {"this_property": ["HSE06 single point with band energies (20 atoms, 54 k-points, bands at 6 k-points): 7.8 min on 16 vCPUs (AMD EPYC).", "HSE06+SOC single point with band energies (20 atoms, 54 k-points, bands at 2 k-points): 83 min on 16 vCPUs (AMD EPYC).", "Together these used 24 vCPU-hours."]}}